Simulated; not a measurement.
{"formula": "Li3CoO3", "space_group": "P-1", "property": "orbital make-up of the electronic states", "method": {"name": "r²SCAN+U (U = 2.3 eV on Co), with Löwdin's projections of the states", "program": "our DFT code", "known_error": "In our tests on eleven compounds of Cr to Ni, VASP's U, which acts on other orbitals than our DFT code's, gave the d states 1 to 9 points more of the valence edge, in one made the lowest empty state another band's, and moved the d states' centre up by up to 0.4 eV and the anion's p down by up to 0.6 in the five where those were compared, while another choice of orbitals often changes a share by 10 to 60% of itself."}, "notes": ["Our DFT code projects the states on free atoms' orbitals, made orthogonal by Löwdin's method, and our own script averages over energy, so counts and shares are approximate.", "A shell's centre is the mean energy of the middle 80% of its filled states, over all its element's atoms, and its marks are the means around their 10% and 90% points. Its count includes its share of the bonds, so a formally empty shell has one too.", "What a shell has below the lowest energy that is counted, as in the 2s bands of N, O and F, is left out, so its count can be short.", "Energies are from the valence-band top, and states are counted down to −12 eV. A shell may have gaps between its marks, so its centre is a mean and needn't be a level. Weight in a distant band can pull a mark far out, and the centre too.", "The U lowers the filled states of the shell that it acts on and raises the empty ones, so these figures depend on its size.", "The shares of the highest filled and the lowest empty state are means over any states that are degenerate with them. Those within 0.3 eV can differ, since a flatter band nearby can outweigh that state.", "The rest of the states lies in shells that aren't named, such as most elements' outer s, or in no orbital, as between the atoms. Most metals' empty p shells aren't projected on, so their neighbours' counts and shares take in part of that weight.", "The remaining notes are on the crystal's structure and ground state.", "In our tests on oxides, the gap in r²SCAN with a U missed measured ones by 0.5 eV on average, and was about as often too wide as too narrow.", "r²SCAN+U can choose the wrong magnetic order, or give one to a crystal that really has none."], "caution": "The crystal's structure or ground state is in some doubt; see the notes after the results.", "values": {"filled_shells": {"Co 3d": {"electrons_per_atom": 6.9, "centre_eV": -4.34, "lower_mark_eV": -6.3, "upper_mark_eV": -0.9}, "O 2p": {"electrons_per_atom": 5.3, "centre_eV": -2.36, "lower_mark_eV": -4.5, "upper_mark_eV": -0.7}}, "shares_within_0.3_eV_of_the_valence_band_top_percent": {"O 2p": 76, "Co 3d": 21, "the rest": 3}, "shares_within_0.3_eV_of_the_conduction_band_bottom_percent": {"Co 3d": 71, "O 2p": 23, "the rest": 7}, "shares_of_the_highest_filled_state_percent": {"O 2p": 77, "Co 3d": 21, "the rest": 2}, "shares_of_the_lowest_empty_state_percent": {"Co 3d": 82, "O 2p": 15, "the rest": 3}}, "structure": {"cell": {"a": 5.151, "b": 5.267, "c": 5.635, "alpha": 62.54, "beta": 89.42, "gamma": 88.14}, "sites": [["Li", "2i", 0.0491, 0.2563, 0.5003], ["Li", "2i", 0.3776, 0.0048, 0.2939], ["Li", "2i", 0.3994, 0.5213, 0.6905], ["Co", "2i", 0.161, 0.7062, 0.0001], ["O", "2i", 0.2092, 0.3275, 0.0131], ["O", "2i", 0.252, 0.6299, 0.3378], ["O", "2i", 0.2643, 0.9195, 0.6613]], "relaxed_in": "r²SCAN+U (U = 2.3 eV on Co)", "starting_structure": "a calculated one from the Alexandria database"}, "ground_state": {"method": "r²SCAN+U", "program": "our DFT code", "energy_above_hull_meV_per_atom": 79, "magnetic_order": "antiferromagnetic"}, "notes_on_the_results": {"notes": ["The remaining notes are on the crystal's structure and ground state.", "Another structure of this formula, one from the Materials Project in space group P4_2/mnm, lies 20 meV per atom below the crystal.", "The electrons with a U may settle in several states, and this is the lowest that a search found in this cell."]}, "run_times": {"this_property": ["Our DFT code, r²SCAN+U single point with density of states (28 atoms, 80 k-points, 704-point k-mesh for the density of states, spin-polarised): 2.0 min on 16 vCPUs (Intel Xeon)."]}}